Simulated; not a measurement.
{"formula": "PrPt4B", "space_group": "P6/mmm", "property": "surface energy and work function", "of": {"face": "(1 0 -1 0)", "terminations": ["Pr2Pt2, with PtB at 1.58 Å beneath it as cut", "PtB, with 4 Pt at 0.79 Å beneath it as cut"]}, "method": {"name": "r²SCAN on a slab", "program": "our DFT code", "known_error": "In our r²SCAN tests, work functions were 0.2 eV too low on average and up to 0.7 (37 faces of 16 crystals), and five elements' mean surface energies within 21% of measurement; compounds' are untested."}, "notes": ["The surface stress is rough: in our test on one face of a metal, it went from 0.8 to 1.9 N/m with the mesh and the thickness.", "The cut breaks 26.2 Pr–Pt (3.14 to 3.58 Å), 16.7 Pt–Pt (2.74 to 3.16 Å), 7.2 Pr–B (3.16 Å) and 4.8 Pt–B (2.20 Å) bonds per nm², for the two new faces together.", "The slab's two sides differ, so its energy and stress are their means, and any pair of numbers is in the order of the terminations.", "The slab is bare and stoichiometric. A learned potential (PET-OMat) chose its cut and starting positions, from which r²SCAN relaxed it, with its middle held. A reconstruction may have been missed, and no other thickness was tried.", "The values leave out spin–orbit coupling.", "The remaining notes are on the crystal's structure and ground state.", "Pr is calculated as trivalent, with its 4f electrons held in the core, so their moment and levels are left out. Its PAW file is pslibrary's, regenerated with an added f projector that was set by agreement with VASP.", "The ground state's values with spin–orbit coupling are our DFT code's without it, plus the changes that VASP finds in r²SCAN, since our DFT code can't add it with our PAW files that hold 4f electrons in the core."], "structure": {"cell": {"a": 5.48, "c": 7.656}, "sites": [["Pr", "1a", 0, 0, 0], ["Pr", "1b", 0, 0, 0.5], ["Pt", "2c", "1/3", "2/3", 0], ["Pt", "6i", 0.5, 0, 0.3002], ["B", "2d", "1/3", "2/3", 0.5]], "relaxed_in": "r²SCAN", "starting_structure": "a calculated one from the Materials Project", "slab": {"atoms": 36, "thickness_A": 14.2, "surface_cell": {"a": 5.48, "b": 7.66, "gamma": 90.0}}}, "values": {"mean_surface_energy_J_per_m2": 1.61, "work_function_eV": [3.87, 5.37], "mean_tensile_surface_stress_averaged_over_directions_N_per_m": 2.2, "outer_atoms_move_out_from_slab_middle_A": [{"Pr": {"least": -0.42, "greatest": 0.06}, "Pt": 0.07}, {"Pt": -0.68, "B": -0.14}]}, "ground_state": {"method": "r²SCAN", "program": "our DFT code", "energy_above_hull_meV_per_atom": 3, "magnetic_order_without_4f_moments": "none"}, "run_times": {"this_property": ["The learned potential PET-OMat, first guess at the structure, which DFT may not use (12 atoms): 9 s on 4 vCPUs (AMD EPYC).", "The learned potential PET-OMat, screening and relaxations of candidate slabs, 3 runs (at most 112 atoms): from 58 s (1 face) to 2.6 min (12 faces) on 16 vCPUs, summing to 4.7 min.", "Our DFT code, r²SCAN relaxation in a fixed cell, 4 runs (cell with vacuum): from 20 s (24 atoms, 49 k-points, 4 steps) to 2.6 min (72 atoms, 14 k-points, 7 steps) on 16 vCPUs (AMD EPYC), summing to 5.1 min.", "Our DFT code, r²SCAN single point, 6 runs: from 17 s (24 atoms, 100 k-points, cell with vacuum) to 1.9 min (36 atoms, 60 k-points, cell with vacuum) on 16 vCPUs (AMD EPYC), summing to 6.7 min.", "Our DFT code, r²SCAN single point, 2 runs (12 atoms): 33 s (900 k-points) and 3.4 min (1,020 k-points) on 4 vCPUs (Intel Xeon).", "Together these used 4.7 vCPU-hours.", "These runs were for 4 cuts of its faces together."]}}